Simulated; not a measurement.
{"step": "SiHF* → SiF* + H*", "face": "CoSi(100)", "about": "Part of a network of reactions for the thermal atomic layer deposition of CoSi on itself. The slab was cut from the crystal at rev-vdW-DF2's lattice (a = 4.419 Å), and is 7.5 Å thick, with its lowest 50% of atoms held and Co and Si outermost. In rev-vdW-DF2 it had the lowest surface energy, by only 1 to 3%, of 29 endings of 6 low-index faces that aren't polar, each in its smallest cell, at chemical potentials midway between those of the film's equilibria with its two neighbouring solids. In rev-vdW-DF2's tests of this slab with Cl, CO and an adatom, a finer k-mesh than the energies' moved an energy of adsorption by up to 0.008 eV (0.5%), a wider cell (where the site was the same) by 0.005 eV (0.3%), and more held layers by 0.01 eV (0.7%), where the percentages are of those energies' mean size. The clean slab has no moment in rev-vdW-DF2, but r²SCAN+rVV10 has a magnetic state that is 20 meV an atom lower, which isn't used.", "method": "Plane-wave PAW DFT in our DFT code. rev-vdW-DF2 made the structures and vibrations, from starts that learned potentials proposed, and r²SCAN+rVV10, optB88-vdW and RPBE are single points on those structures. optB88-vdW is close kin to rev-vdW-DF2, so their agreement shows little, and RPBE has no dispersion, so it binds large fragments too weakly. A star marks what is adsorbed. Each fragment is alone in its cell on a clean face, where a film that grows is crowded and rough. Energies are electronic, with no zero-point energy unless they say so. The slab is Co48Si48, with its lowest 48 atoms held, in a cell of 1.17 nm² by 22.5 Å, with a dipole correction. Its k-mesh is 2×2 shifted for structures and 3×3 for energies, which are extrapolated from a Gaussian smearing of 0.2 eV. Each energy had a search for lower electronic states. rev-vdW-DF2's also tested for a magnet, and the other methods have spin only where it found one. Wavenumbers are with the slab held still, so by the reduced mass the stretch of a bond to one of its atoms is too low, by up to about half where that atom is much the lighter. Reactants and products are each at their lowest found, and apart, from runs that aren't among those timed here. Atoms count as bonded within 1.22 times the sum of their covalent radii plus 0.1 Å, and hollows of different stacking aren't told apart.", "search": "The learned potential PET-MAD began 18 scans and 40 guesses with the bonds half made, and refined the lowest, which it also tried at 24 other places. Another learned potential climbed from 32 copies of the lowest tops. DFT tried 3 of the lowest paths, and a lower one may exist. Moves between sites and conformers are taken to be faster than the step. One calculator jumped between all these structures, which is the likely cause of any warning on its trajectory's energy.", "known_errors": ["Against 15 barriers of small molecules on Ru, Rh, Ir and NiAl, derived from measurements (three are those of functionals that match molecular beams, one of them RPBE), the mean absolute error was 0.41 eV (46% of the mean size) in rev-vdW-DF2, 0.50 (55%) in r²SCAN+rVV10, 0.35 (39%) in optB88-vdW and 0.16 (18%) in RPBE. On average rev-vdW-DF2 put the 7 from the gas 0.56 eV (77%) too low, the 5 splittings on the surface 0.29 eV (31%) too low and the 3 recombinations 0.28 eV (22%) too high. In rev-vdW-DF2, 29 differences between them of over 0.2 eV (0.87 on average) were 58% off, and 86% had the right sign. So rev-vdW-DF2 missed our pass mark (0.2 eV and 25%, with differences under 50% off and 85% right in sign). RPBE met it. Trends between faces are barely tested. No measured case had a halogen, a precursor or a large ligand, or was on Mo or a silicide.", "A random 162 steps were searched again on PET-MAD alone, about three times as hard and from another seed. In rev-vdW-DF2 its top was over 0.1 eV lower (about 14% of a typical barrier) in 24, and that much higher in 11. Only 10 of the lower ones were converged saddles that lead to the products, and those were at most 0.5 eV lower.", "As a test of the program alone, VASP made r²SCAN+rVV10 single points on the same structures for 1099 steps of smaller fragments without spin. Its barriers differed from our DFT code's by a mean 0.004 eV (0.6% of their mean size), and by at most 0.03."], "outcome": "The top is a saddle that was converged on DFT's forces, with a negative curvature along its mode. DFT relaxations from its two sides gave the structures before and after it. Those could stop at 0.05 eV/Å, so either may be a shelf and no true minimum.", "top_above_the_reactants_eV": {"rev-vdW-DF2": 0.21, "r²SCAN+rVV10": 0.29, "optB88-vdW": 0.21, "RPBE": 0.21, "range": "0.08 eV, 35% of their mean size (0.08 eV without RPBE)"}, "reaction_energy_eV": {"rev-vdW-DF2": 0.19, "r²SCAN+rVV10": 0.29, "optB88-vdW": 0.19, "RPBE": 0.18, "range": "0.11 eV, 52% of their mean size (0.10 eV without RPBE)", "signs": "agree"}, "rates": {"about": "By transition-state theory, at kT/h over the highest in free energy of the top and the two sides, with no tunnelling, diffusion or count of equivalent paths. Where two fragments meet, a constant is per site, and is to be multiplied by both coverages. The adsorbate's atoms vibrate harmonically on a rigid slab, with imaginary modes and those under 50 cm⁻¹ raised to that, which understates the entropy of what is loosely bound.", "°C": [200, 300, 400], "forward": {"rev-vdW-DF2_zero_point_change_to_the_top_eV": -0.05, "rev-vdW-DF2_prefactor_over_the_top_at_300_°C_per_s": "1.2e+13", "log10_rate_constant_per_s": {"rev-vdW-DF2": [11.3, 11.7, 11.9], "r²SCAN+rVV10": [10.4, 11.0, 11.3], "optB88-vdW": [11.3, 11.7, 11.9], "RPBE": [11.3, 11.7, 11.9], "range": [0.9, 0.7, 0.6], "range_without_RPBE": [0.9, 0.7, 0.6]}}, "backward": {"rev-vdW-DF2_zero_point_change_to_the_top_eV": -0.02, "rev-vdW-DF2_prefactor_over_the_top_at_300_°C_per_s": "6.7e+12", "log10_rate_constant_per_s": {"rev-vdW-DF2": [12.9, 12.9, 13.0], "r²SCAN+rVV10": [13.0, 13.1, 13.1], "optB88-vdW": [12.9, 12.9, 12.9], "RPBE": [12.7, 12.8, 12.8], "range": [0.3, 0.3, 0.3], "range_without_RPBE": [0.1, 0.2, 0.2]}}}, "in_rev-vdW-DF2": {"apart": {"SiHF*": "Si to 2 Co and 1 Si; H to 1 Co", "SiF*": "Si to 2 Co and 2 Si", "H*": "H to 1 Co and 1 Si"}, "along_the_path": {"before": {"eV_against_the_top_on_the_structures_mesh": -0.12, "parting_Si2–H3_Å": 1.73, "bonded": "Si to 2 Co and 1 Si; H to 1 Co"}, "top": {"eV_against_the_top_on_the_structures_mesh": 0.0, "parting_Si2–H3_Å": 2.43, "bonded": "Si to 2 Co and 2 Si; H to 1 Co"}, "after": {"eV_against_the_top_on_the_structures_mesh": -0.03, "parting_Si2–H3_Å": 2.85, "bonded": "Si to 2 Co and 2 Si; H to 1 Co and 1 Si"}}, "at_the_top": {"bonds_to_the_slab_Å": {"Si2–Co(s)": [2.17, 2.22], "Si2–Si(s)": [2.3, 2.91], "H3–Co(s)": [1.52]}, "own_bonds_Å": {"F1–Si2": 1.6}, "bader_charge_e": 0.15, "bader_charges_e": {"F1": -0.85, "Si2": 1.19, "H3": -0.18}, "work_function_eV": {"clean": 4.79, "with_it": 4.96}, "d_band_centre_of_the_bonded_atoms_when_clean_eV": -1.2, "largest_move_of_a_slab_atom_Å": 0.31, "wavenumbers_cm-1": "358i 100 116 209 263 294 392 884 1816", "structure_Å": "F1 0.00 0.00 2.78; Si2 -0.13 -0.48 1.26; H3 0.75 -2.74 1.44; Co(s) -0.10 0.36 -0.80; Si(s) 2.06 -0.58 -0.65; Si(s) -1.94 -1.23 0.04; Co(s) 0.53 -2.16 0.05"}}, "run_times": ["a search for a fragment's poses with the learned potential PET-MAD (99 atoms): 212 s on 16 vCPUs (Intel Xeon).", "a search for a step's saddles with the learned potential PET-MAD (99 atoms): 667 s on 16 vCPUs (AMD EPYC).", "rev-vdW-DF2 search for a saddle and its ends in our DFT code, with the learned potential PET-MAD choosing the steps, 2 runs (99 atoms): 1,373 to 1,506 s each on 16 vCPUs (Intel Xeon).", "rev-vdW-DF2 relaxation of a slab in our DFT code (96 atoms): 26 s on 16 vCPUs (AMD EPYC).", "rev-vdW-DF2 single point on a slab in our DFT code, with a search for lower electronic states, 3 runs (96 to 99 atoms): 20 to 440 s each on 16 vCPUs (AMD EPYC).", "r²SCAN+rVV10 single point on a slab in our DFT code, with a search for lower electronic states, 2 runs (96 to 99 atoms): 140 to 317 s each on 16 vCPUs (AMD EPYC).", "optB88-vdW single point on a slab in our DFT code, with a search for lower electronic states, 2 runs (96 to 99 atoms): 38 to 101 s each on 16 vCPUs (AMD EPYC, Intel Xeon).", "RPBE single point on a slab in our DFT code, with a search for lower electronic states, 2 runs (96 to 99 atoms): 33 to 36 s each on 16 vCPUs (AMD EPYC).", "searches for saddles and their ends with a learned potential, and not DFT (99 atoms): 22 s on one shared H100.", "rev-vdW-DF2 force constants of an adsorbate by finite differences in our DFT code (99 atoms): 536 s on 16 vCPUs (AMD EPYC)."]}